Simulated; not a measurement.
{"formula": "HfSi2", "space_group": "Cmcm", "property": "electron–phonon coupling and superconductivity", "method": {"name": "Harmonic phonons and their coupling to the electrons by linear response in r²SCAN, without spin–orbit coupling, and then the isotropic Eliashberg equations, with an assumed μ* of 0.13, the conventional value (arXiv:cond-mat/9604124), which we take at the phonons' root mean square energy", "program": "dft", "known_error": "In our tests on 39 superconductors it gave 0.3 to 5.5 times the measured transition temperature, and typically 1.3 times, on 20 its λ was typically 1.5 times the value inferred from experiment, and a few metals that hardly superconduct, or don't, got transitions of up to 12 K."}, "notes": ["The mesh of phonons stands for a supercell 12 Å wide. The electrons' smearing of 0.4 eV, with which the phonons were calculated, can hide a weak charge-density wave. For the sums over the Fermi surface, the phonons and their coupling were interpolated onto a much denser mesh.", "A transition temperature of zero means that none was found down to 0.1 K."], "caution": "Some of these results are doubtful; see the notes after them.", "values": {"electron_phonon_coupling_lambda": 0.25, "lambda_by_the_element_that_moves": {"Hf": 0.11, "Si": 0.15}, "three_lowest_branches_share_of_lambda_percent": 23, "most_strongly_coupled_share_of_the_zone_that_gives_half_of_lambda_percent": 37, "superconducting_temperature_K": 0.0, "superconducting_temperature_at_other_mu_star_K": {"0.10": 0, "0.16": 0}, "superconducting_temperature_anisotropic_K": 0.0, "sommerfeld_coefficient_with_phonon_enhancement_mJ_per_K2_per_mol_of_formula_units": 1.9, "states_of_both_spins_at_fermi_level_per_eV_per_atom": 0.21, "plasma_energy_eV": 4.0, "root_mean_square_fermi_speed_1e6_m_per_s": 0.67, "coupling_weighted_logarithmic_mean_phonon_energy_meV": 24, "coupling_weighted_root_mean_square_phonon_energy_meV": 30, "lambda_times_mean_square_phonon_energy_meV2": 230, "phonon_energy_below_which_half_of_lambda_lies_meV": 26, "highest_phonon_energy_meV": 57}, "measured": ["Measured: plasma energy 1.5 eV (Drude parameters from optical data collated by Nava et al.)."], "structure": {"cell": {"a": 3.655, "b": 14.587, "c": 3.642}, "sites": [["Hf", "4c", 0, 0.1058, 0.25], ["Si", "4c", 0, 0.4468, 0.25], ["Si", "4c", 0, 0.7498, 0.25]], "relaxed_in": "r²SCAN", "starting_structure": "a measured one from the Crystallography Open Database"}, "ground_state": {"method": "r²SCAN", "program": "dft", "energy_above_hull_meV_per_atom": 10, "magnetic_order": "none"}, "notes_on_the_results": {"notes": ["With an eighth of the points on the mesh for the Fermi surface, λ comes out 4% lower. The full mesh's density of states is within 3% of the converged one. The phonons' own mesh wasn't refined. At q = (0, 1, 0), q = (0, 1, 0.5), q = (0.5, 0.5, 0) and q = (0.5, 0.5, 0.5) in the reciprocal axes of the cell that is given, where a distortion would double the primitive cell, the phonons are merely interpolated, so an instability there could be missed."]}, "run_times": {"this_property": ["r²SCAN single point, 2 runs (6 atoms): 4 s (100 k-points) and 11 s (896 k-points) on 4 vCPUs.", "r²SCAN relaxation (6 atoms, 384 k-points, 5 steps): 11 s on 4 vCPUs (AMD EPYC).", "r²SCAN DFPT electron–phonon coupling with its ground state, Boltzmann resistivity and Eliashberg equations (6 atoms, 540 k-points, 20-point q-mesh, 10,240-point fine k- and q-mesh): 67 min on 60 vCPUs (Intel Xeon).", "Together these used 67 vCPU-hours."]}}